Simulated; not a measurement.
{"formula": "La6Ge2SbSe3", "space_group": "C2/m", "property": "Bader charges", "method": {"name": "r²SCAN+rVV10, with Bader's analysis of the density", "program": "our DFT code", "known_error": "In our tests on over 100 crystals, our DFT code's and VASP's mean charges of an element differed by 0.01 e in the median, and by about 0.3 e at most, in perchlorates, where our DFT code's match a calculation with all the electrons."}, "notes": ["A Bader charge is not an oxidation state: in a salt it's usually smaller, and in an alloy it also counts how the atoms share the space.", "Our own script averages the atoms' charges, and gives any maximum of the density on a bond between two like atoms of a non-metal or metalloid to those atoms.", "Electrons between the atoms, as in an electride, count as an atom's unless the density has a maximum there.", "The values leave out spin–orbit coupling."], "structure": {"cell": {"a": 19.178, "b": 4.417, "c": 8.815, "beta": 102.71}, "sites": [["La", "4i", 0.1696, 0, 0.578], ["La", "4i", 0.1699, 0, 0.0948], ["La", "4i", 0.4959, 0, 0.7415], ["Ge", "4i", 0.3334, 0, 0.6666], ["Sb", "2a", 0, 0, 0], ["Se", "2c", 0, 0, 0.5], ["Se", "4i", 0.3352, 0, 0.1665]], "relaxed_in": "r²SCAN+rVV10", "starting_structure": "a calculated one from the Alexandria database"}, "values": {"mean_charges_e": {"La": 1.6, "Ge": -1.87, "Sb": -1.62, "Se": -1.4}, "mean_basin_volumes_Å3": {"La": 23.9, "Ge": 37.0, "Sb": 41.5, "Se": 35.1}}, "ground_state": {"method": "r²SCAN+rVV10", "program": "our DFT code", "energy_above_hull_meV_per_atom": 17, "magnetic_order": "none"}, "run_times": {"this_property": ["Our DFT code, r²SCAN+rVV10 single point with Bader charges (12 atoms, 288 k-points): 28 s on 16 vCPUs (AMD EPYC)."]}}